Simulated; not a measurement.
{"formula": "Cu2InBSe4", "space_group": "I-4", "property": "surface energy and band edges", "of": {"face": "(1 0 2)", "terminations": ["Se, with Cu2InBSe2 at 0.32 Å beneath it as cut", "Se, with Cu2InBSe2 at 0.16 Å beneath it as cut"]}, "method": {"name": "r²SCAN on a slab, with HSE06 for the band edges that are marked so", "program": "dft", "known_error": "In our tests on ten faces, ionisation energies were on average 0.4 eV off in HSE06 and 0.8 in r²SCAN, and up to 1.1 and 1.7 too low (MgO), and seven faces' affinities 0.3 and 0.4 eV off on average, and up to 0.9 and 1.2; the surface energy is untested."}, "notes": ["The band edges are the crystal's own, and leave out the face's states in the gap, which either side may hold.", "The cut breaks 4.7 Cu–Se (2.40 to 2.46 Å), 2.3 B–Se (2.09 Å) and 2.3 In–Se (2.59 Å) bonds per nm², for the two new faces together.", "The slab's two sides differ, so its energy and stress are their means, and any pair of numbers is in the order of the terminations.", "The slab is bare and stoichiometric. A learned potential (PET-OMat) chose its cut and starting positions, from which r²SCAN relaxed it, with its middle held. A reconstruction may have been missed.", "The remaining notes are on the crystal's structure and ground state.", "r²SCAN puts Cu's and Ag's filled d levels too high, so such a compound's gap is typically 0.6 to 1.1 eV too narrow, and can close."], "values": {"mean_surface_energy_J_per_m2": 0.37, "ionisation_energy_eV": [5.19, 5.15], "electron_affinity_eV": [4.22, 4.18], "ionisation_energy_hse06_eV": [5.7, 5.65], "electron_affinity_hse06_eV": [3.99, 3.94], "filled_surface_states_above_valence_top_eV": 0.13, "mean_tensile_surface_stress_averaged_over_directions_N_per_m": 0.4, "outer_atoms_move_out_from_slab_middle_A": [{"Se": 0.19}, {"Se": 0.37}]}, "structure": {"cell": {"a": 5.515, "c": 10.827}, "sites": [["Cu", "2a", 0, 0, 0], ["Cu", "2c", 0, 0.5, 0.25], ["In", "2b", 0, 0, 0.5], ["B", "2d", 0, 0.5, 0.75], ["Se", "8g", 0.2059, 0.2615, 0.8579]], "relaxed_in": "r²SCAN", "starting_structure": "a calculated one from the Open Quantum Materials Database", "slab": {"atoms": 72, "thickness_A": 17.4, "surface_cell": {"a": 5.52, "b": 15.46, "gamma": 90.0}}}, "ground_state": {"method": "r²SCAN", "program": "dft", "energy_above_hull_meV_per_atom": 51, "magnetic_order": "none"}, "notes_on_the_results": {"notes": ["Another cut of this face gives 0.45 J/m², as the mean of its two sides."]}, "run_times": {"this_property": ["The learned potential PET-OMat, first guess at the structure, which DFT may not use (8 atoms): 13 s on 4 vCPUs (Intel Xeon).", "The learned potential PET-OMat, screening and relaxations of candidate slabs, 4 runs (at most 128 atoms): from 65 s (1 face) to 4.3 min (13 faces) on 16 vCPUs, summing to 8.2 min.", "r²SCAN single point, 22 runs: from 23 s (16 atoms, 108 k-points) to 20 min (144 atoms, 20 k-points, cell with vacuum) on 16 vCPUs, summing to 75 min.", "r²SCAN single point, 5 runs: from 35 s (8 atoms, 220 k-points) to 73 s (16 atoms, 132 k-points) on 4 vCPUs, summing to 4.5 min.", "r²SCAN single point, 4 runs: from 18 s (8 atoms, 216 k-points) to 2.4 min (24 atoms, 30 k-points, cell with vacuum) on 4 vCPUs, summing to 3.8 min.", "r²SCAN relaxation in a fixed cell (24 atoms, 16 k-points, cell with vacuum, 5 steps): 3.8 min on 4 vCPUs (Intel Xeon Platinum 8488C).", "r²SCAN relaxation in a fixed cell, 6 runs (cell with vacuum): from 71 s (72 atoms, 8 k-points, 6 steps) to 9.6 min (144 atoms, 4 k-points, 7 steps) on 16 vCPUs, summing to 18 min.", "r²SCAN relaxation in a fixed cell (24 atoms, 16 k-points, cell with vacuum, 6 steps): 5 s on one H100 GPU.", "r²SCAN single point with band energies, 4 runs (cell with vacuum): from 92 s (40 atoms, 30 k-points, bands at 29 k-points) to 6.4 min (144 atoms, 6 k-points, bands at 14 k-points) on 16 vCPUs, summing to 16 min.", "r²SCAN single point with band energies, 2 runs (8 atoms, bands at 1 k-point): 10 s (5×5×5 k-mesh) and 11 s (128 k-points) on 4 vCPUs (Intel Xeon).", "HSE06 single point with band energies (8 atoms, 5×5×5 k-mesh, bands at 2 k-points): 38 s on 16 vCPUs (AMD EPYC).", "HSE06 single point, 3 runs (cell with vacuum): from 64 s (24 atoms, 9 k-points) to 2.3 min (48 atoms, 6 k-points) on 16 vCPUs, summing to 5.5 min.", "Together these used 34 vCPU-hours and 5 s of an H100.", "These runs were for 6 cuts of its faces together."]}}